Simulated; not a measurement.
{"formula": "Ti2MnFe", "space_group": "P4/mmm", "property": "electric field gradients and quadrupole couplings", "method": {"name": "r²SCAN", "program": "dft", "known_error": "In our tests on 74 crystals, none a known magnet or with a U, 83 quadrupole couplings lay typically 10% from the measured ones, but small ones can be far off, and in four salts with nearly degenerate d orbitals Fe's Mössbauer splittings were mostly 1.6 to 3 times too large."}, "notes": ["The gradients are for atoms at rest. Vzz is the tensor's principal value of largest size. A coupling is the size of eQVzz/h, for the isotope's tabulated quadrupole moment Q (Stone, IAEA, INDC(NDS)-0833, 2021).", "The gradients are those of the magnetic state, whose order, uneven filling of the orbitals or slight distortion can give a site a gradient or an asymmetry that the structure's symmetry forbids. Where it makes a site's atoms differ, the largest is given. An NQR line leaves out the hyperfine field of that order, which would split it.", "The remaining notes are on the crystal's structure and ground state.", "r²SCAN puts the magnetic metals Cr, Fe and Co too low in energy beside many of their compounds, so one that has been made can seem unstable, most of all where that element is among its competing phases.", "r²SCAN can give a metal moments that are too large, or that the real one lacks, and can choose the wrong order."], "caution": "Some of these results are doubtful; see the notes after them.", "structure": {"cell": {"a": 4.197, "c": 2.959}, "sites": [["Ti", "2e", 0, 0.5, 0.5], ["Mn", "1a", 0, 0, 0], ["Fe", "1c", 0.5, 0.5, 0]], "relaxed_in": "r²SCAN", "starting_structure": "a calculated one from the Open Quantum Materials Database"}, "values": {"sites": {"Ti": {"Vzz_1e21_V_per_m2": -0.02}, "Mn": {"Vzz_1e21_V_per_m2": -0.76, "asymmetry": 0.0, "Vzz_axis": "along c", "isotope": "55Mn", "quadrupole_coupling_size_MHz": 6.09, "highest_NQR_line_MHz": 1.83}, "Fe": {"Vzz_1e21_V_per_m2": 1.09, "asymmetry": 0.0}}}, "ground_state": {"method": "r²SCAN", "program": "dft", "energy_above_hull_meV_per_atom": 18, "magnetic_order": "ferrimagnetic", "kind_of_order_is_decided_in_this_method": false}, "notes_on_the_results": {"notes": ["By Löwdin's projections, Mn's d orbitals hold 6.01 electrons, and dxy + dx²−y² − (dxz + dyz)/2 − dz² is +0.02, with z along the axis of Vzz. These counts move charge from anions to cations, so they compare only between sites with like neighbours, and to about 0.03 electron. A positive imbalance makes Vzz more positive, but uneven p orbitals, which aren't counted, often outweigh it.", "At Ti and Fe, a coarser mesh of k-points may change the gradient by up to a quarter, or by 0.04 × 10²¹ V/m² where it is small.", "At Ti the asymmetry comes out as 0.39, and 49Ti's coupling and highest NQR line as 0.147 and 0.031 MHz. Only Vzz is given as a value, and it shows only that the gradient is near zero, since in a metal so small a one may be mostly the k-mesh's noise.", "The remaining notes are on the crystal's structure and ground state.", "The magnetic order is undecided, since the lowest states are too close to rank with confidence."]}, "run_times": {"this_property": ["r²SCAN single point with electric field gradients, 2 runs (4 atoms, spin-polarised): 37 s (7,448 k-points) and 2.0 min (18,772 k-points) on 16 vCPUs (AMD EPYC).", "r²SCAN single point (4 atoms, 3,872 k-points, spin-polarised): 1.7 min on 4 vCPUs (Intel Xeon).", "Together these used 49 vCPU-minutes."]}}